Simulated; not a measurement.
{"formula": "CaV2(HPO4)(PO4)2", "space_group": "P2_1/c", "property": "orbital make-up of the electronic states", "method": {"name": "r²SCAN+U (U = 1 eV on V), with Löwdin's projections of the states", "program": "our DFT code", "known_error": "In our tests on eleven compounds of Cr to Ni, VASP's U, which acts on other orbitals than our DFT code's, gave the d states 1 to 9 points more of the valence edge, in one made the lowest empty state another band's, and moved the d states' centre up by up to 0.4 eV and the anion's p down by up to 0.6 in the five where those were compared, while another choice of orbitals often changes a share by 10 to 60% of itself."}, "notes": ["Our DFT code projects the states on free atoms' orbitals, made orthogonal by Löwdin's method, and our own script averages over energy, so counts and shares are approximate.", "A shell's centre is the mean energy of the middle 80% of its filled states, over all its element's atoms, and its marks are the means around their 10% and 90% points. Its count includes its share of the bonds, so a formally empty shell has one too.", "Energies are from the valence-band top, and states are counted down to −12 eV. A shell may have gaps between its marks, so its centre is a mean and needn't be a level. Weight in a distant band can pull a mark far out, and the centre too.", "The U lowers the filled states of the shell that it acts on and raises the empty ones, so these figures depend on its size.", "The shares of the highest filled and the lowest empty state are means over any states that are degenerate with them. Those within 0.3 eV can differ, since a flatter band nearby can outweigh that state.", "The rest of the states lies in shells that aren't named, such as most elements' outer s, or in no orbital, as between the atoms. Most metals' empty p shells aren't projected on, so their neighbours' counts and shares take in part of that weight.", "The empty d shell of Ca is projected on for the shares, and not for the counts.", "The d shell of Ca is wide enough to take in part of the neighbours' states, so its weight in the filled states can be too high.", "The remaining notes are on the crystal's structure and ground state.", "In our tests on oxides, the gap in r²SCAN with a U missed measured ones by 0.5 eV on average, and was about as often too wide as too narrow.", "r²SCAN+U can choose the wrong magnetic order, or give one to a crystal that really has none."], "caution": "Some of these results are doubtful; see the notes after them.", "structure": {"cell": {"a": 6.353, "b": 20.133, "c": 8.951, "beta": 133.67}, "sites": [["Ca", "4e", 0.2095, 0.0785, 0.064], ["V", "4e", 0.336, 0.0973, 0.7366], ["V", "4e", 0.345, 0.7093, 0.4079], ["H", "4e", 0.3292, 0.0672, 0.4166], ["P", "4e", 0.1435, 0.2488, 0.0848], ["P", "4e", 0.1637, 0.5496, 0.2832], ["P", "4e", 0.2931, 0.6231, 0.88], ["O", "4e", 0.0149, 0.1052, 0.7235], ["O", "4e", 0.0083, 0.7029, 0.3775], ["O", "4e", 0.0497, 0.5208, 0.3727], ["O", "4e", 0.0766, 0.7102, 0.1097], ["O", "4e", 0.0928, 0.0788, 0.4293], ["O", "4e", 0.3189, 0.6022, 0.727], ["O", "4e", 0.3225, 0.2017, 0.0726], ["O", "4e", 0.3397, 0.5001, 0.2743], ["O", "4e", 0.3536, 0.1995, 0.7657], ["O", "4e", 0.3783, 0.6934, 0.949], ["O", "4e", 0.3922, 0.6055, 0.4333], ["O", "4e", 0.5054, 0.5757, 0.0737]], "relaxed_in": "r²SCAN+U (U = 1 eV on V)", "starting_structure": "a calculated one from the Materials Project"}, "values": {"filled_shells": {"V 3d": {"electrons_per_atom": 3.0, "centre_eV": -2.3, "lower_mark_eV": -7.0, "upper_mark_eV": -0.1}, "H 1s": {"electrons_per_atom": 0.4, "centre_eV": -9.15, "lower_mark_eV": -10.5, "upper_mark_eV": -5.9}, "P 3p": {"electrons_per_atom": 1.0, "centre_eV": -6.72, "lower_mark_eV": -8.1, "upper_mark_eV": -4.0}, "O 2p": {"electrons_per_atom": 5.1, "centre_eV": -4.53, "lower_mark_eV": -8.0, "upper_mark_eV": -2.2}}, "shares_within_0.3_eV_of_the_valence_band_top_percent": {"V 3d": 77, "O 2p": 19, "P 3p": 1, "the rest": 2}, "shares_within_0.3_eV_of_the_conduction_band_bottom_percent": {"V 3d": 84, "O 2p": 13, "P 3p": 1, "the rest": 2}, "shares_of_the_highest_filled_state_percent": {"V 3d": 76, "O 2p": 21, "P 3p": 1, "the rest": 2}, "shares_of_the_lowest_empty_state_percent": {"V 3d": 85, "O 2p": 11, "P 3p": 2, "the rest": 2}}, "ground_state": {"method": "r²SCAN+U", "program": "our DFT code", "energy_above_hull_meV_per_atom": 2, "magnetic_order": "antiferromagnetic"}, "notes_on_the_results": {"notes": ["What a shell has below the lowest energy that is counted, as in the 2s bands of N, O and F, is left out, so its count can be short. That limit may run through a band here, so the marks and centres of H 1s may depend on it.", "The remaining notes are on the crystal's structure and ground state.", "The electrons with a U may settle in several states, and this is the lowest that a search found in this cell."]}, "run_times": {"this_property": ["Our DFT code, r²SCAN+U single point with density of states, 2 runs (76 atoms, 48 k-points, 243-point k-mesh for the density of states, spin-polarised): 29 to 30 min each on 16 vCPUs (AMD EPYC).", "Of these, the runs added for the analysis of the shells (methods run: r²SCAN+U) used 7.7 vCPU-hours.", "Of these, the runs added for the analysis of the band edges (methods run: r²SCAN+U) used 8.0 vCPU-hours.", "A calculation may also rest on runs that weren't added for it."]}}